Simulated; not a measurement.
{"material": "Pt₃Ga on AlGaN₂(0001)", "family": "contacts to nitride semiconductors", "design": {"semiconductor": "AlGaN2", "face": "(0001)", "contact": "Pt3Ga"}, "name": "Pt₃Ga on AlGaN₂(0001)", "semiconductor": "AlGaN2", "semiconductor_face": "(0001)", "contact": "Pt3Ga", "contact_structure": "relaxed from COD 1523390", "contact_space_group": "P4/mbm", "spin": "none, so any magnetic order is left out", "terminating_element": null, "segregated_element": null, "method": "Periodic cells of alternating semiconductor and contact, each with two interfaces and its own orientation of the contact, which takes the strain. The learned potential PET-MAD chose each cell's endings and arrangement. Our DFT code then relaxed all but the semiconductor's middle in r²SCAN (PAW, 480 eV). A barrier joins r²SCAN's Fermi level to the bulk's HSE06 band edges through the electrostatic potential in that middle, with spin–orbit coupling in the valence edge. It is the named face's, and the interface energy is the mean of that face's and the opposite one's. The interface energy is against the bulk semiconductor and the strained contact, whose strain energy is the learned potential's, at the chemical potentials given, which are in the middle of any range that is left free, and against the pure element for any added atoms. That with no reservoir has each cell at the potentials that favour it least, of those that the two crystals allow with the difference between the two mixed elements held as given. A relaxation has settled once its forces are under 0.12 eV/Å and the next step promises under 0.03 eV, or once they are under 0.35 eV/Å and two steps have gained under 0.03 eV.", "check_against_measurements": {"summary": "This method failed its comparison with measurements on such contacts. Against published electron barriers of 13 contacts on GaN and AlN, it was 1.16 eV off (root mean square), though studies of n-type and p-type layers differ by more than that among themselves. Within one study, the difference between two contacts was 1.00 eV off, which is worse than the 0.42 eV of predicting none. AlGaN₂, BN, most compounds and interface energies are unchecked. That comparison came before the search was made to favour stoichiometric faces, and a rerun of most of its cases was still worse than predicting none. The calculated gaps of GaN and AlN are 3.15 and 5.61 eV, against a measured 3.43 (Liu et al., MRS Proceedings) and 6.02 (Physical Review B 82, 075208, 2010). So these values are this method's, and aren't known to be a real contact's.", "properties": {}}, "notes": ["with one cell, the barrier is that of the arrangement found, and another search could give a different one", "across this face the ordered alloy is a stack of pure planes, and each face is tried with only three of its four endings, so which parent compound's layer the contact meets, and a surplus of up to a plane, needn't be a preference", "on this polar face the barrier is rough, as the potential's slope in the semiconductor's middle is followed in a straight line to the face", "every interface is clean and at 0 K; the search lets the outer 3 to 4 Å of each crystal mix, which for a reactive metal can take up most or all of the contact, as that may be only 11 Å thick", "the search is short and can miss the lowest arrangement, and the barriers have no image lowering or band bending", "the k-mesh is shifted to leave out the zone's centre, so states at a band's very edge aren't sampled; a negative barrier means that the Fermi level lies in the band, and its size is rough", "VASP supplied the band edges' small steps from the k-mesh to the true extrema, and the spin–orbit shift", "the two mixed elements' chemical potentials differ as the energies of formation of AlN and GaN do, or as nearly as the contact allows", "in choosing the cells, any more or less N than a stoichiometric face has was priced at whichever end of the semiconductor's range of chemical potentials favours it least", "AlGaN₂ is an ordered crystal, which stands for the alloy with equal parts", "the search could add or remove outer atoms, so the element that meets the contact needn't be the one that usually ends this face"], "electron_barrier_eV": 2.36, "hole_barrier_eV": 1.82, "hse06_band_gap_eV": 4.18, "interface_energy_J_per_m2": 0.73, "interface_energy_with_no_reservoir_J_per_m2": 1.13, "values_are": "means over the cells", "cells_without_a_result": 0, "barrier_standard_error_eV": 0.27, "barrier_standard_error_is": "from the 0.27 eV by which such a contact's cells usually scatter", "chemical_potentials_against_the_elements_eV": {"Al": -2.6, "Ga": -0.65, "N": -0.65, "Pt": -0.43}, "cells": [{"contact_face": "(101)", "contact_strains_percent": [-0.9, -2.1], "area_angstrom2": 51.4, "formula": "Al24Ga40N48Pt36", "electron_barrier_eV": 2.36, "hole_barrier_eV": 1.82, "interface_energy_J_per_m2": 0.73, "rough_electron_barrier_at_the_opposite_face_eV": 2.82, "k_mesh": [6, 4, 1], "largest_force_eV_per_angstrom": 0.088, "relaxation_settled": true, "thickest_mixed_layer_angstrom": 0.0, "contact_atoms": 48, "contact_atoms_over_3.6_angstrom_from_the_semiconductors": 34, "structure_from_the_learned_potential": {"lattice_angstrom": [[0.0, 5.448, 0.0], [-9.436, 0.0, 0.0], [-1.642, 0.935, 36.381]], "species": ["Pt", "Ga", "Pt", "Pt", "Pt", "Pt", "Ga", "Pt", "Ga", "Ga", "Pt", "Pt", "Pt", "Pt", "Pt", "Pt", "Ga", "Ga", "Ga", "Ga", "N", "N", "N", "N", "N", "N", "Al", "Al", "Al", "Al", "Al", "Al", "N", "N", "N", "N", "N", "N", "Ga", "Ga", "Ga", "Ga", "Ga", "Ga", "N", "N", "N", "N", "N", "N", "Al", "Al", "Al", "Al", "Al", "Al", "N", "N", "N", "N", "N", "N", "Ga", "Ga", "Ga", "Ga", "Ga", "Ga", "N", "N", "N", "N", "N", "N", "Al", "Al", "Al", "Al", "Al", "Al", "N", "N", "N", "N", "N", "N", "Ga", "Ga", "Ga", "Ga", "Ga", "Ga", "N", "N", "N", "N", "N", "N", "Al", "Al", "Al", "Al", "Al", "Al", "N", "N", "N", "N", "N", "N", "Ga", "Ga", "Ga", "Ga", "Ga", "Ga", "Pt", "Pt", "Pt", "Pt", "Pt", "Pt", "Ga", "Ga", "Ga", "Pt", "Ga", "Pt", "Pt", "Pt", "Pt", "Pt", "Pt", "Ga", "Pt", "Pt", "Pt", "Pt", "Ga", "Pt", "Pt", "Ga", "Pt", "Pt", "Pt", "Pt", "Ga", "Pt"], "cartesian_positions_angstrom": [[-5.692, 3.468, -14.293], [-3.056, 1.886, -14.142], [-7.828, 1.749, -14.114], [-0.703, 3.2, -14.097], [-0.83, 0.481, -14.067], [-3.166, 4.459, -14.07], [-7.949, 4.565, -14.036], [-5.264, 0.745, -13.943], [-1.545, 4.538, -11.936], [-6.359, 1.856, -11.939], [-4.157, 3.022, -11.728], [-6.27, 4.73, -11.706], [-1.582, 2.011, -11.671], [-8.53, 3.126, -11.676], [-8.791, 0.422, -11.663], [-3.731, 0.286, -11.619], [-7.846, 4.571, -9.779], [-3.159, 1.792, -9.774], [-4.723, 4.493, -9.768], [-0.014, 1.843, -9.752], [-7.859, 4.541, -7.905], [-3.147, 1.817, -7.899], [-4.719, 4.53, -7.896], [-0.001, 1.82, -7.886], [-6.29, 1.813, -7.845], [-1.57, 4.539, -7.843], [-3.089, 5.415, -7.318], [-0.052, 5.414, -7.315], [-7.804, 2.695, -7.315], [-6.29, 0.062, -7.314], [-1.578, 2.788, -7.31], [-4.773, 2.686, -7.308], [-6.29, 5.434, -5.423], [-7.876, 2.733, -5.424], [-3.16, 5.456, -5.426], [-4.707, 2.73, -5.419], [0.013, 0.007, -5.424], [-1.575, 2.711, -5.421], [-7.863, 4.541, -4.751], [-9.436, 1.817, -4.753], [-4.718, 4.54, -4.751], [-6.292, 1.816, -4.775], [-1.574, 4.542, -4.777], [-3.146, 1.815, -4.75], [-7.864, 4.54, -2.798], [-9.436, 1.816, -2.798], [-4.718, 4.54, -2.798], [-6.291, 1.816, -2.798], [-1.573, 4.54, -2.798], [-3.145, 1.816, -2.798], [-6.291, 5.448, -2.226], [-7.864, 2.724, -2.226], [-3.145, 5.448, -2.226], [-4.718, 2.724, -2.226], [0.0, 0.0, -2.226], [-1.573, 2.724, -2.226], [-6.291, 5.448, -0.334], [-7.864, 2.724, -0.334], [-3.145, 5.448, -0.334], [-4.718, 2.724, -0.334], [0.0, 0.0, -0.334], [-1.573, 2.724, -0.334], [-7.864, 4.54, 0.334], [-9.436, 1.816, 0.334], [-4.718, 4.54, 0.334], [-6.291, 1.816, 0.334], [-1.573, 4.54, 0.334], [-3.145, 1.816, 0.334], [-7.864, 4.54, 2.3], [-9.436, 1.816, 2.3], [-4.718, 4.54, 2.3], [-6.291, 1.816, 2.3], [-1.573, 4.54, 2.3], [-3.145, 1.816, 2.3], [-6.291, 5.448, 2.872], [-7.864, 2.724, 2.872], [-3.145, 5.448, 2.872], [-4.718, 2.724, 2.872], [0.0, 0.0, 2.872], [-1.573, 2.724, 2.872], [-6.291, 5.448, 4.763], [-7.865, 2.724, 4.769], [-3.146, 5.449, 4.769], [-4.718, 2.725, 4.771], [-0.002, 0.001, 4.771], [-1.574, 2.725, 4.762], [-7.86, 4.543, 5.429], [-9.442, 1.821, 5.432], [-4.721, 4.545, 5.432], [-6.292, 1.813, 5.429], [-1.576, 4.536, 5.433], [-3.14, 1.818, 5.432], [-6.292, 1.809, 7.391], [-3.135, 1.819, 7.395], [-7.855, 4.544, 7.392], [-1.576, 4.53, 7.398], [-0.008, 1.823, 7.396], [-4.723, 4.547, 7.397], [-0.002, 0.0, 7.943], [-4.716, 2.723, 7.944], [-7.863, 2.725, 7.953], [-3.144, 0.004, 7.963], [-6.292, 0.002, 7.994], [-1.574, 2.724, 8.006], [-0.005, 5.448, 9.819], [-4.714, 2.72, 9.819], [-7.863, 2.724, 9.84], [-3.142, 0.007, 9.852], [-6.295, 0.003, 9.924], [-1.573, 2.725, 9.942], [-4.694, 4.516, 10.536], [-7.903, 4.532, 10.541], [-9.405, 1.788, 10.549], [-6.28, 1.856, 10.545], [-1.565, 4.578, 10.563], [-3.184, 1.808, 10.584], [-4.127, 4.206, 12.939], [-8.452, 4.129, 12.958], [-8.792, 1.421, 12.968], [-6.264, 2.49, 12.969], [-1.567, 5.205, 13.008], [-3.678, 1.479, 13.036], [-1.503, 2.671, 13.219], [-6.286, 5.435, 13.197], [-9.342, 5.397, 15.211], [-2.579, 3.79, 15.267], [-4.782, 2.642, 15.302], [-6.955, 4.008, 15.379], [-4.663, 0.103, 15.382], [-7.179, 1.286, 15.399], [-9.433, 2.826, 15.424], [-2.118, 1.074, 15.614], [-0.979, 4.463, 17.445], [-7.75, 2.779, 17.616], [-3.094, 2.707, 17.719], [-5.434, 4.118, 17.668], [-5.531, 1.402, 17.679], [-7.882, 5.413, 17.725], [-3.227, 0.084, 17.772], [-0.558, 1.715, 17.945], [-8.899, 3.766, 19.736], [-6.245, 5.405, 19.882], [-1.582, 0.059, 19.96], [-3.942, 4.094, 19.988], [-4.018, 1.369, 20.018], [-6.371, 2.774, 19.969], [-1.718, 2.709, 20.041], [-8.482, 1.031, 20.234]]}, "structure_relaxed_in_r2scan": {"lattice_angstrom": [[0.0, 5.448, 0.0], [-9.436, 0.0, 0.0], [-1.662, 1.016, 36.376]], "species": ["Pt", "Ga", "Pt", "Pt", "Pt", "Pt", "Ga", "Pt", "Ga", "Ga", "Pt", "Pt", "Pt", "Pt", "Pt", "Pt", "Ga", "Ga", "Ga", "Ga", "N", "N", "N", "N", "N", "N", "Al", "Al", "Al", "Al", "Al", "Al", "N", "N", "N", "N", "N", "N", "Ga", "Ga", "Ga", "Ga", "Ga", "Ga", "N", "N", "N", "N", "N", "N", "Al", "Al", "Al", "Al", "Al", "Al", "N", "N", "N", "N", "N", "N", "Ga", "Ga", "Ga", "Ga", "Ga", "Ga", "N", "N", "N", "N", "N", "N", "Al", "Al", "Al", "Al", "Al", "Al", "N", "N", "N", "N", "N", "N", "Ga", "Ga", "Ga", "Ga", "Ga", "Ga", "N", "N", "N", "N", "N", "N", "Al", "Al", "Al", "Al", "Al", "Al", "N", "N", "N", "N", "N", "N", "Ga", "Ga", "Ga", "Ga", "Ga", "Ga", "Pt", "Pt", "Pt", "Pt", "Pt", "Pt", "Ga", "Ga", "Ga", "Pt", "Ga", "Pt", "Pt", "Pt", "Pt", "Pt", "Pt", "Ga", "Pt", "Pt", "Pt", "Pt", "Ga", "Pt", "Pt", "Ga", "Pt", "Pt", "Pt", "Pt", "Ga", "Pt"], "cartesian_positions_angstrom": [[-5.663, 3.452, -14.323], [-3.069, 1.895, -14.031], [-7.829, 1.764, -14.124], [-0.667, 3.258, -14.042], [-0.846, 0.539, -14.152], [-3.156, 4.491, -14.095], [-7.916, 4.583, -13.964], [-5.281, 0.729, -13.94], [-1.558, 4.531, -11.901], [-6.341, 1.83, -11.882], [-4.131, 3.042, -11.717], [-6.275, 4.687, -11.7], [-1.575, 1.964, -11.674], [-8.523, 3.099, -11.662], [-8.795, 0.4, -11.68], [-3.752, 0.297, -11.618], [-7.86, 4.556, -9.786], [-3.156, 1.803, -9.779], [-4.724, 4.504, -9.758], [-0.013, 1.83, -9.748], [-7.863, 4.544, -7.91], [-3.149, 1.82, -7.903], [-4.721, 4.534, -7.887], [-0.003, 1.82, -7.881], [-6.292, 1.816, -7.845], [-1.572, 4.541, -7.844], [-3.092, 5.418, -7.319], [-0.054, 5.416, -7.315], [-7.808, 2.697, -7.317], [-6.294, 0.064, -7.316], [-1.579, 2.789, -7.312], [-4.774, 2.689, -7.31], [-6.292, 5.436, -5.421], [-7.875, 2.733, -5.422], [-3.157, 5.456, -5.423], [-4.707, 2.729, -5.417], [0.011, 0.006, -5.421], [-1.575, 2.712, -5.419], [-7.864, 4.541, -4.754], [-9.436, 1.817, -4.757], [-4.719, 4.541, -4.757], [-6.292, 1.816, -4.775], [-1.574, 4.541, -4.776], [-3.146, 1.816, -4.754], [-7.864, 4.54, -2.798], [-9.436, 1.816, -2.798], [-4.718, 4.54, -2.798], [-6.291, 1.816, -2.798], [-1.573, 4.54, -2.798], [-3.145, 1.816, -2.798], [-6.291, 5.448, -2.226], [-7.864, 2.724, -2.226], [-3.145, 5.448, -2.226], [-4.718, 2.724, -2.226], [0.0, 0.0, -2.226], [-1.573, 2.724, -2.226], [-6.291, 5.448, -0.334], [-7.864, 2.724, -0.334], [-3.145, 5.448, -0.334], [-4.718, 2.724, -0.334], [0.0, 0.0, -0.334], [-1.573, 2.724, -0.334], [-7.864, 4.54, 0.334], [-9.436, 1.816, 0.334], [-4.718, 4.54, 0.334], [-6.291, 1.816, 0.334], [-1.573, 4.54, 0.334], [-3.145, 1.816, 0.334], [-7.864, 4.54, 2.3], [-9.436, 1.816, 2.3], [-4.718, 4.54, 2.3], [-6.291, 1.816, 2.3], [-1.573, 4.54, 2.3], [-3.145, 1.816, 2.3], [-6.291, 5.448, 2.872], [-7.864, 2.724, 2.872], [-3.145, 5.448, 2.872], [-4.718, 2.724, 2.872], [0.0, 0.0, 2.872], [-1.573, 2.724, 2.872], [-6.292, 5.447, 4.762], [-7.866, 2.723, 4.768], [-3.147, 5.446, 4.768], [-4.72, 2.724, 4.772], [-0.002, -0.001, 4.773], [-1.574, 2.723, 4.762], [-7.86, 4.54, 5.426], [-9.442, 1.819, 5.429], [-4.723, 4.544, 5.429], [-6.295, 1.81, 5.427], [-1.577, 4.533, 5.428], [-3.141, 1.816, 5.427], [-6.298, 1.805, 7.391], [-3.139, 1.815, 7.389], [-7.859, 4.539, 7.389], [-1.582, 4.527, 7.392], [-0.011, 1.822, 7.395], [-4.728, 4.546, 7.395], [-0.005, -0.004, 7.934], [-4.72, 2.719, 7.936], [-7.867, 2.723, 7.955], [-3.148, 0.001, 7.958], [-6.298, -0.002, 7.995], [-1.58, 2.721, 8.003], [-0.008, 5.439, 9.804], [-4.72, 2.714, 9.806], [-7.866, 2.724, 9.849], [-3.147, 0.004, 9.852], [-6.304, -0.002, 9.928], [-1.582, 2.718, 9.94], [-4.701, 4.51, 10.525], [-7.914, 4.532, 10.56], [-9.414, 1.78, 10.538], [-6.282, 1.849, 10.547], [-1.567, 4.571, 10.552], [-3.195, 1.806, 10.585], [-4.119, 4.171, 12.921], [-8.404, 4.141, 12.999], [-8.81, 1.413, 12.946], [-6.235, 2.464, 12.98], [-1.531, 5.182, 12.995], [-3.655, 1.463, 13.047], [-1.489, 2.66, 13.184], [-6.25, 5.404, 13.18], [-9.34, 5.354, 15.24], [-2.53, 3.793, 15.23], [-4.709, 2.606, 15.312], [-6.892, 3.914, 15.455], [-4.645, 0.045, 15.383], [-7.186, 1.192, 15.302], [-9.395, 2.778, 15.418], [-2.11, 1.077, 15.601], [-0.951, 4.472, 17.44], [-7.787, 2.816, 17.614], [-3.111, 2.782, 17.701], [-5.418, 4.265, 17.779], [-5.564, 1.544, 17.567], [-7.871, 5.496, 17.714], [-3.201, 0.117, 17.733], [-0.601, 1.735, 17.946], [-8.871, 3.815, 19.724], [-6.268, 5.45, 19.92], [-1.598, 0.055, 19.953], [-3.914, 4.023, 20.073], [-4.045, 1.303, 19.904], [-6.362, 2.768, 19.957], [-1.691, 2.737, 20.051], [-8.524, 1.082, 20.232]]}}], "notes_on_the_results": {"notes": ["the search could add or remove atoms at the chemical potentials given, as if from a reservoir, and the interface energy includes what that gained; had the two crystals been their only source, with pure elements left over or the alloy's proportions shifted, the same cells would give 1.13 J/m², or less if those elements reacted in turn"]}, "run_times": ["structure search with the learned potential PET-MAD (148 atoms): 778 s on 16 vCPUs (AMD EPYC).", "r²SCAN relaxation in our DFT code (148 atoms): 364 s on 16 vCPUs (AMD EPYC).", "r²SCAN single point in our DFT code (148 atoms): 1,743 s on 16 vCPUs (Intel Xeon)."]}